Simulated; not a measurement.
{"formula": "TlRu(PO4)2", "space_group": "R-3", "property": "effective masses", "method": {"name": "r²SCAN without spin–orbit coupling or phonons, as the bare bands' conductivity masses, averaged over each edge's carriers at 300 K", "program": "The DFT code and BoltzTraP2 26.3.1", "known_error": "We have no test on magnets, whose masses depend strongly on the functional."}, "notes": ["A carrier's mass is the harmonic mean over directions.", "The distance to the next band is the least at one k-point, among the states within 0.1 eV of the edge.", "The masses are averaged over magnetic domains.", "Spin–orbit coupling on its heavy atoms can change the masses markedly.", "The moments are held in their order, which a real crystal may have lost at 300 K. Another order, even of nearly the same energy, can halve or double a heavy mass.", "Values are capped at 50 mₑ. A heavier mass is only rough, and the interpolation's noise can make it far too light.", "The remaining notes are on the crystal's structure and ground state.", "The magnetic orders were compared without spin–orbit coupling, which is strong on Ru, and can change which is lowest.", "r²SCAN can choose the wrong magnetic order, or give one to a crystal that really has none."], "caution": "Some of these results are doubtful; see the notes after them.", "values": {"electron_mass_mₑ": 2.9, "electron_masses_by_direction_mₑ": {"in the ab plane": 1.9, "along c": "over 50"}, "electron_density_of_states_mass_mₑ": 6.3, "effective_density_of_conduction_states_at_300_K_per_cm3": 3.9e+20, "distance_to_the_next_conduction_band_of_its_spin_eV": 0.13, "hole_mass_mₑ": 2.6, "hole_masses_by_direction_mₑ": {"in the ab plane": 2.3, "along c": 3.5}, "hole_density_of_states_mass_mₑ": 3.7, "effective_density_of_valence_states_at_300_K_per_cm3": 1.8e+20, "distance_to_the_next_valence_band_of_its_spin_eV": 0.01}, "structure": {"cell": {"a": 4.802, "c": 25.649}, "sites": [["Tl", "3a", 0, 0, 0], ["Ru", "3b", 0, 0, 0.5], ["P", "6c", 0, 0, 0.2327], ["O", "6c", 0, 0, 0.2907], ["O", "18f", 0.0154, 0.3824, 0.8773]], "relaxed_in": "r²SCAN", "starting_structure": "a calculated one, made by putting other elements into a structure from the Materials Project or the Crystallography Open Database and relaxing it with the learned potential PET-OMat"}, "ground_state": {"method": "r²SCAN", "program": "dft", "energy_above_hull_meV_per_atom": 26, "magnetic_order": "antiferromagnetic"}, "notes_on_the_results": {"notes": ["Electrons: 1.92 mₑ in the ab plane and 160 along c, with a harmonic mean of 2.86. Their density-of-states mass, with all bands and valleys, is 6.27 mₑ. At the edge's own wavevector, the next band of its spin lies 0.23 eV higher. Among the states within 0.1 eV of the edge, that vertical distance falls to about 0.13 eV.", "The gap of these bands, 0.70 eV, is well under HSE06's, 1.35, so their edges may be other states than the real ones, or have other shapes.", "The magnetic cell is twice as large as the crystal's primitive cell. That folds the bands, so the next band can be the same one, brought from another wavevector.", "The remaining notes are on the crystal's structure and ground state.", "A non-collinear magnetic order, of which none was calculated, is likely to be lower.", "Without a U, the gap in r²SCAN of a compound with moments on an open d shell can be several times too narrow."]}, "run_times": {"this_property": ["r²SCAN single point with band energies, 6 runs (24 atoms, 128 k-points, spin-polarised): from 28 s (bands at 1 k-point) to 2.5 min (bands at 320 k-points) on 16 vCPUs, summing to 7.6 min.", "BoltzTraP2, band interpolation and Boltzmann transport (24 atoms, 12 bands, 605 irreducible k-points): 9 s on 4 vCPUs (Intel Xeon).", "Together these used 2.0 vCPU-hours."]}}